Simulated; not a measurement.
{"formula": "RbLuMgS3", "space_group": "Cmcm", "property": "Bader charges", "method": {"name": "r²SCAN+rVV10, with Bader's analysis of the density", "program": "our DFT code", "known_error": "In our tests on over 100 crystals, our DFT code's and VASP's mean charges of an element differed by 0.01 e in the median, and by about 0.3 e at most, in perchlorates, where our DFT code's match a calculation with all the electrons."}, "notes": ["Sites are numbered by element in the order of the structure's list, and are given only where an element's atoms differ by 0.05 e or more.", "A Bader charge is not an oxidation state: in a salt it's usually smaller, and in an alloy it also counts how the atoms share the space.", "Our own script averages the atoms' charges, and gives any maximum of the density on a bond between two like atoms of a non-metal or metalloid to those atoms.", "The remaining notes are on the crystal's structure and ground state.", "The gap in r²SCAN+rVV10 is typically 20 to 30% too narrow, by our tests."], "values": {"mean_charges_e": {"Rb": 0.84, "Lu": 1.99, "Mg": 1.66, "S": -1.49}, "charges_of_unlike_sites_e": {"S1": -1.54, "S2": -1.47}, "mean_basin_volumes_Å3": {"Rb": 28.2, "Lu": 13.9, "Mg": 5.8, "S": 35.1}}, "structure": {"cell": {"a": 4.003, "b": 14.574, "c": 10.505}, "sites": [["Rb", "4c", 0, 0.2623, 0.25], ["Lu", "4a", 0, 0, 0], ["Mg", "4c", 0, 0.5412, 0.25], ["S", "4c", 0, 0.9461, 0.25], ["S", "8f", 0, 0.3806, 0.5514]], "relaxed_in": "r²SCAN+rVV10", "starting_structure": "a calculated one from the Open Quantum Materials Database"}, "ground_state": {"method": "r²SCAN+rVV10", "program": "our DFT code", "energy_above_hull_meV_per_atom": 69, "magnetic_order": "none"}, "run_times": {"this_property": ["Our DFT code, r²SCAN+rVV10 single point with Bader charges (12 atoms, 144 k-points): 42 s on 4 vCPUs (Intel Xeon)."]}}